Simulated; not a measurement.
{"formula": "Sr2Zn(OH)6", "space_group": "P2_1/c", "property": "band gap", "method": {"name": "HSE06, without phonons or spin–orbit coupling, but for the values that name the coupling", "program": "dft"}, "structure": {"cell": {"a": 5.716, "b": 6.184, "c": 9.849, "beta": 124.78}, "sites": [["Sr", "4e", 0.2812, 0.0753, 0.746], ["Zn", "2a", 0, 0, 0], ["O", "4e", 0.1415, 0.0314, 0.2473], ["O", "4e", 0.2172, 0.7191, 0.0484], ["O", "4e", 0.3878, 0.2107, 0.0556], ["H", "4e", 0.2906, 0.5755, 0.8093], ["H", "4e", 0.3029, 0.7177, 0.9874], ["H", "4e", 0.2868, 0.1818, 0.469]], "relaxed_in": "r²SCAN", "starting_structure": "a measured one from the Crystallography Open Database"}, "values": {"band_gap_eV": 5.46, "gap_type": "direct", "valence_top_at": "Γ", "conduction_bottom_at": "Γ", "least_direct_gap_eV": 5.46, "band_gap_with_spin_orbit_eV": 5.46}, "ground_state": {"method": "r²SCAN", "program": "dft", "energy_above_hull_meV_per_atom": 0, "band_gap_eV": 4.18, "magnetic_order": "none"}, "notes_on_the_results": {"notes": ["Spin–orbit coupling doesn't change the gap in r²SCAN on this structure, and so is taken not to change HSE06's."], "on_the_method": {"known_error": "In our tests on crystals other than halides to which it gave 4 to 6 eV, HSE06 missed 14 measured band gaps by 0.4 eV on average, nearly always too narrow, and 28 edges of absorption by as much, either way."}}, "run_times": {"this_property": ["HSE06 single point with band energies (30 atoms, 24 k-points, bands at 4 k-points): 26 s on 16 vCPUs (AMD EPYC).", "r²SCAN+SOC single point with band energies (30 atoms, 36 k-points, with a search for the band edges over many further k-points): 18 s on 16 vCPUs (AMD EPYC).", "Together these used 12 vCPU-minutes.", "Of these, the runs added for a study of the band edges with spin–orbit coupling (methods run: r²SCAN+SOC) used 4.8 vCPU-minutes.", "A calculation may also rest on runs that weren't added for it."]}}